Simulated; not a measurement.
{"formula": "Ba2CoSi2O7", "space_group": "P-42_1m", "property": "orbital make-up of the electronic states", "method": {"name": "r²SCAN+U (U = 2.3 eV on Co), with Löwdin's projections of the states", "program": "our DFT code", "known_error": "In our tests on eleven compounds of Cr to Ni, VASP's U, which acts on other orbitals than our DFT code's, gave the d states 1 to 9 points more of the valence edge, in one made the lowest empty state another band's, and moved the d states' centre up by up to 0.4 eV and the anion's p down by up to 0.6 in the five where those were compared, while another choice of orbitals often changes a share by 10 to 60% of itself."}, "notes": ["Our DFT code projects the states on free atoms' orbitals, made orthogonal by Löwdin's method, and our own script averages over energy, so counts and shares are approximate.", "A shell's centre is the mean energy of the middle 80% of its filled states, over all its element's atoms, and its marks are the means around their 10% and 90% points. Its count includes its share of the bonds, so a formally empty shell has one too.", "What a shell has below the lowest energy that is counted, as in the 2s bands of N, O and F, is left out, so its count can be short.", "Energies are from the valence-band top, and states are counted down to −12 eV, or −17 for Ba 5p. A shell may have gaps between its marks, so its centre is a mean and needn't be a level. Weight in a distant band can pull a mark far out, and the centre too.", "The U lowers the filled states of the shell that it acts on and raises the empty ones, so these figures depend on its size.", "The shares of the highest filled and the lowest empty state are means over any states that are degenerate with them. Those within 0.3 eV can differ, since a flatter band nearby can outweigh that state.", "The rest of the states lies in shells that aren't named, such as most elements' outer s, or in no orbital, as between the atoms. At the lowest empty state it is so large that the named shells are a poor description. Most metals' empty p shells aren't projected on, so their neighbours' counts and shares take in part of that weight.", "The empty d shell of Ba is projected on for the shares, and not for the counts.", "The d shell of Ba is wide enough to take in part of the neighbours' states, so its weight in the filled states can be too high.", "These states are calculated without spin–orbit coupling, which would split Ba 5p.", "The remaining notes are on the crystal's structure and ground state.", "In our tests on oxides, the gap in r²SCAN with a U missed measured ones by 0.5 eV on average, and was about as often too wide as too narrow.", "r²SCAN+U can choose the wrong magnetic order, or give one to a crystal that really has none."], "caution": "The crystal's structure or ground state is in some doubt; see the notes after the results.", "values": {"filled_shells": {"Ba 5p": {"electrons_per_atom": 5.9, "centre_eV": -11.1, "lower_mark_eV": -11.3, "upper_mark_eV": -9.9}, "Co 3d": {"electrons_per_atom": 7.2, "centre_eV": -2.54, "lower_mark_eV": -5.2, "upper_mark_eV": -0.3}, "Si 3p": {"electrons_per_atom": 0.9, "centre_eV": -4.72, "lower_mark_eV": -7.5, "upper_mark_eV": -2.5}, "O 2p": {"electrons_per_atom": 5.3, "centre_eV": -3.17, "lower_mark_eV": -6.1, "upper_mark_eV": -1.4}}, "shares_within_0.3_eV_of_the_valence_band_top_percent": {"Co 3d": 70, "O 2p": 27, "Ba 5d": 1, "Si 3p": 1, "the rest": 1}, "shares_within_0.3_eV_of_the_conduction_band_bottom_percent": {"Co 3d": 85, "O 2p": 5, "Ba 5d": 2, "Si 3p": 1, "the rest": 6}, "shares_of_the_highest_filled_state_percent": {"Co 3d": 67, "O 2p": 31, "Ba 5d": 1, "Si 3p": 1, "the rest": 1}, "shares_of_the_lowest_empty_state_percent": {"Ba 5d": 9, "O 2p": 2, "Co 3d": 1, "the rest": 87}}, "structure": {"cell": {"a": 8.239, "c": 5.415}, "sites": [["Ba", "4e", 0.1653, 0.6653, 0.4906], ["Co", "2a", 0, 0, 0], ["Si", "4e", 0.3637, 0.8637, 0.042], ["O", "2c", 0, 0.5, 0.8629], ["O", "4e", 0.3602, 0.8602, 0.746], ["O", "8f", 0.0779, 0.1962, 0.8222]], "relaxed_in": "r²SCAN+U (U = 2.3 eV on Co)", "starting_structure": "a measured one from the Crystallography Open Database"}, "ground_state": {"method": "r²SCAN+U", "program": "our DFT code", "energy_above_hull_meV_per_atom": 0, "magnetic_order": "antiferromagnetic"}, "notes_on_the_results": {"notes": ["The highest energy at which Ba 5p holds most of the states is −10.85 eV, and the next band begins 2.30 eV above that.", "The remaining notes are on the crystal's structure and ground state.", "The electrons with a U may settle in several states, and this is the lowest that a search found in this cell."]}, "run_times": {"this_property": ["Our DFT code, r²SCAN+U single point with density of states, 2 runs (24 atoms, 45 k-points, 490-point k-mesh for the density of states, spin-polarised): 2.3 to 2.5 min each on 16 vCPUs (AMD EPYC).", "Of these, the runs added for the analysis of the shells used 40 vCPU-minutes.", "Of these, the runs added for the analysis of the band edges used 37 vCPU-minutes."]}}